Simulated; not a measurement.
{"formula": "DyErCl6", "space_group": "C2", "property": "band gap", "method": {"name": "HSE06, without phonons or spin–orbit coupling", "program": "our DFT code"}, "notes": ["Real 4f levels can lie within the gap, and absorb light below it.", "Coordinates of k are in the reciprocal axes of the conventional cell.", "The remaining notes are on the crystal's structure and ground state.", "Dy and Er are calculated as trivalent, with their 4f electrons held in the core, so those moments and levels are left out. Their PAW files are pslibrary's, regenerated with an added f projector that was set by agreement with VASP."], "structure": {"cell": {"a": 6.791, "b": 11.718, "c": 6.323, "beta": 110.82}, "sites": [["Dy", "2a", 0, 0, 0], ["Er", "2a", 0, 0.3327, 0], ["Cl", "4c", 0.2202, 0.1679, 0.252], ["Cl", "4c", 0.2389, 0.3435, 0.7558], ["Cl", "4c", 0.2431, 0.9876, 0.7551]], "relaxed_in": "r²SCAN+rVV10", "starting_structure": "a calculated one from the Open Quantum Materials Database"}, "values": {"band_gap_eV": 6.0, "gap_type": "indirect", "valence_top_at": "Γ", "conduction_bottom_at": "zone-boundary point k = (0, 1, 0)", "least_direct_gap_eV": 6.12, "least_direct_gap_at": "zone-boundary point k = (0, 1, 0)"}, "ground_state": {"method": "r²SCAN+rVV10", "program": "our DFT code", "energy_above_hull_meV_per_atom": 25, "band_gap_eV": 5.13, "magnetic_order_without_4f_moments": "none"}, "notes_on_the_results": {"on_the_method": {"known_error": "In our tests on ten ionic halides to which it gave 4 to 6 eV, HSE06 was 1.1 to 2.6 eV narrower than the measured band gap."}}, "run_times": {"this_property": ["Our DFT code, HSE06 single point with band energies (8 atoms, 3×3×3 k-mesh, bands at 7 k-points): 81 s on 16 vCPUs (Intel Xeon)."]}}